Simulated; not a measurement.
{"formula": "La3Cu7Si4", "space_group": "C2/m", "property": "relaxed structure and formation energy", "method": {"name": "r²SCAN", "program": "dft", "known_error": "On alloys and other crystals with few anions or none in our tests, it missed measured formation enthalpies by 0.05 eV per atom and volumes by 1.5% on average. Its competing phases and elements may have used any of our builds. Put on one zero, their energies agreed within 0.13 meV per atom in nine of ten, but about one magnetic run in fifty ended in another state."}, "notes": ["A learned potential took the relaxation's first steps, and DFT finished it. No distortion of lower symmetry was looked for, except any that an order of spins or orbitals brings, so the crystal may be unstable against one.", "The hull is built from a list of measured and predicted phases of these elements, in the same method. Most of those were relaxed by a learned potential and then loosely by DFT, which in a few left the potential's cell as it was.", "In our tests the cohesive energies of 22 transition metals missed by 0.4 eV per atom on average, and a compound carries its elements' errors in proportion.", "The states at the Fermi level are averaged over about 0.1 eV.", "A label such as La1 counts that element's sites, in the structure's order.", "The formation energy is relative to double hcp La, fcc Cu and diamond Si.", "Our list of phases has no other structure of this formula, so none was compared."], "structure": {"cell": {"a": 15.341, "b": 4.199, "c": 9.279, "beta": 125.64}, "sites": [["La", "2a", 0, 0, 0], ["La", "4i", 0.3061, 0, 0.3088], ["Cu", "2c", 0, 0, 0.5], ["Cu", "4i", 0.146, 0, 0.8827], ["Cu", "4i", 0.3327, 0, 0.684], ["Cu", "4i", 0.495, 0, 0.2796], ["Si", "4i", 0.1147, 0, 0.4], ["Si", "4i", 0.3375, 0, 0.9717]], "relaxed_in": "r²SCAN", "before_relaxation": {"source": "a calculated one from the Alexandria database", "space_group": "C2/m", "cell": {"a": 15.446, "b": 4.232, "c": 9.193, "beta": 125.3}, "sites": [["La", "2a", 0, 0, 0], ["La", "4i", 0.3056, 0, 0.3055], ["Cu", "2c", 0, 0, 0.5], ["Cu", "4i", 0.1469, 0, 0.8835], ["Cu", "4i", 0.3309, 0, 0.6834], ["Cu", "4i", 0.4969, 0, 0.2829], ["Si", "4i", 0.1196, 0, 0.4047], ["Si", "4i", 0.3399, 0, 0.9721]]}}, "values": {"formation_energy_eV_per_atom": -0.387, "energy_above_hull_meV_per_atom": 126, "cohesive_energy_eV_per_atom": 4.51, "band_gap_eV": 0.0, "states_at_fermi_level_per_eV_per_atom": 0.36, "unenhanced_sommerfeld_coefficient_mJ_per_K2_per_mol_of_atoms": 0.84, "density_g_per_cm3": 6.66, "volume_Å3_per_atom": 17.35, "magnetic_order": "none", "dimensions_of_bonding": 3, "is_polar": false, "nearest_neighbours_Å": {"Cu–Si": 2.42, "Cu–Cu": 2.46, "La–Cu": 3.01}, "neighbours": {"La1": "10 Cu (2 at 3.01, 4 at 3.29 and 4 at 3.37 Å), 6 Si (2 at 3.04 and 4 at 3.15 Å) and 2 La at 3.82 Å", "La2": "10 Cu at 3.02 to 3.26 Å, 6 Si (4 at 3.06, 1 at 3.43 and 1 at 3.50 Å) and 1 La at 3.82 Å", "Cu1": "2 Si at 2.42 Å (180° apart), 6 Cu (2 at 2.89 and 4 at 2.90 Å) and 4 La at 3.20 Å", "Cu2": "3 Si (2 at 2.43 and 1 at 2.55 Å), 3 Cu (2 at 2.75 and 1 at 2.89 Å) and 4 La (1 at 3.01, 2 at 3.10 and 1 at 3.22 Å)", "Cu3": "1 Cu at 2.46 Å, 4 Si (2 at 2.53, 1 at 2.63 and 1 at 2.80 Å) and 5 La (2 at 3.02, 1 at 3.26 and 2 at 3.29 Å)", "Cu4": "3 Si (1 at 2.44 and 2 at 2.58 Å), 5 Cu (1 at 2.46, 2 at 2.75 and 2 at 2.90 Å) and 4 La (1 at 3.06, 1 at 3.21 and 2 at 3.37 Å)", "Si1": "6 Cu at 2.42 to 2.80 Å and 4 La (1 at 3.04, 2 at 3.06 and 1 at 3.50 Å) [1 more Cu at 3.26 Å]", "Si2": "5 Cu at 2.43 to 2.63 Å and 4 La (2 at 3.06 and 2 at 3.15 Å) [1 more La at 3.43 Å]"}, "shortest_distances_of_other_pairs_Å": {"Si–Si": 3.68}, "lowest_mixture_of_other_formulas": [{"formula": "La3Cu4Si4", "space_group": "Immm", "share_of_atoms": 0.604, "formation_energy_eV_per_atom": -0.652, "structure_is_from": "Alexandria"}, {"formula": "LaCu13", "space_group": "Fm-3c", "share_of_atoms": 0.231, "formation_energy_eV_per_atom": -0.077, "structure_is_from": "the Materials Project"}, {"formula": "LaCu2Si2", "space_group": "I4/mmm", "share_of_atoms": 0.165, "formation_energy_eV_per_atom": -0.615, "structure_is_from": "the Materials Project"}], "energy_above_that_mixture_meV_per_atom": 126}, "notes_on_the_results": {"notes": ["No lower state came from starting with parallel or opposed spins."]}, "run_times": {"relaxation_and_ground_state": ["The learned potential PET-MAD, first guess at the structure, which DFT may not use (14 atoms): 13 s on 4 vCPUs (Intel Xeon).", "r²SCAN single point, 4 runs (14 atoms): from 21 s (40 k-points, spin-polarised) to 28 s (160 k-points, light settings) on 4 vCPUs (Intel Xeon), summing to 98 s.", "r²SCAN single point, 11 runs: from 6 s (14 atoms, 135 k-points, spin-polarised, light settings) to 35 s (28 atoms, 80 k-points, spin-polarised, light settings) on 16 vCPUs, summing to 3.4 min.", "r²SCAN relaxation (14 atoms, 160 k-points, 7 steps): 59 s on 16 vCPUs (Intel Xeon).", "r²SCAN single point with band energies (14 atoms, 225 k-points, bands at 258 k-points): 32 s on 16 vCPUs (Intel Xeon).", "Together these used 86 vCPU-minutes."]}}